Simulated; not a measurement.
{"formula": "Rb2TbErTe4", "space_group": "P2/m", "property": "Bader charges", "method": {"name": "r²SCAN+rVV10, with Bader's analysis of the density", "program": "our DFT code", "known_error": "In our tests on ten compounds of lanthanides with 4f in the core, our DFT code's charge on the lanthanide was 0.03 to 0.08 e higher than VASP's, and no other element's differed by more."}, "notes": ["A Bader charge is not an oxidation state: in a salt it's usually smaller, and in an alloy it also counts how the atoms share the space.", "Our own script averages the atoms' charges, and gives any maximum of the density on a bond between two like atoms of a non-metal or metalloid to those atoms.", "The values leave out spin–orbit coupling.", "The remaining notes are on the crystal's structure and ground state.", "Tb and Er are calculated as trivalent, with their 4f electrons held in the core, so those moments and levels are left out. Their PAW files are pslibrary's, regenerated with an added f projector that was set by agreement with VASP.", "The ground state leaves out spin–orbit coupling, which may narrow its gap.", "The gap in r²SCAN+rVV10 is typically 20 to 30% too narrow, by our tests."], "values": {"mean_charges_e": {"Rb": 0.77, "Tb": 1.79, "Er": 1.81, "Te": -1.29}, "mean_basin_volumes_Å3": {"Rb": 29.5, "Tb": 18.5, "Er": 17.2, "Te": 49.2}}, "structure": {"cell": {"a": 7.74, "b": 4.468, "c": 8.819, "beta": 107.01}, "sites": [["Rb", "1a", 0, 0, 0], ["Rb", "1e", 0.5, 0.5, 0], ["Tb", "1f", 0, 0.5, 0.5], ["Er", "1g", 0.5, 0, 0.5], ["Te", "2m", 0.2367, 0, 0.7018], ["Te", "2n", 0.2692, 0.5, 0.2995]], "relaxed_in": "r²SCAN+rVV10", "starting_structure": "a calculated one from the Alexandria database"}, "ground_state": {"method": "r²SCAN+rVV10", "program": "our DFT code", "energy_above_hull_meV_per_atom": 0, "magnetic_order_without_4f_moments": "none"}, "run_times": {"this_property": ["Our DFT code, r²SCAN+rVV10 single point with Bader charges (8 atoms, 140 k-points): 41 s on 4 vCPUs (Intel Xeon)."]}}